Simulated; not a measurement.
{"formula": "KCeO2", "space_group": "R-3m", "property": "effective masses", "method": {"name": "r²SCAN+U without spin–orbit coupling or phonons, as the bare bands' conductivity masses, averaged over each edge's carriers at 300 K", "program": "The DFT code and BoltzTraP2 26.3.1"}, "notes": ["A carrier's mass is the harmonic mean over directions.", "The distance to the next band is the least at one k-point, among the states within 0.1 eV of the edge.", "The masses are averaged over magnetic domains.", "The moments are held in their order, which a real crystal may have lost at 300 K. Another order, even of nearly the same energy, can halve or double a heavy mass.", "Values are capped at 50 mₑ. A heavier mass is only rough, and the interpolation's noise can make it far too light.", "The magnetic cell is 4 times as large as the crystal's primitive cell. That folds the bands, so the next band can be the same one, brought from another wavevector.", "These masses can depend strongly on the U, and with the same U two codes differed by a quarter in one of our tests. Real carriers in such a crystal may hop as small polarons, which are left out.", "The remaining notes are on the crystal's structure and ground state.", "In our tests on UO₂, CeO₂ and CeF₃, the gap in r²SCAN+U was about 1 to 3 eV too narrow (against the measured gaps in Chen and Kaltsoyannis, J. Phys. Chem. C 126, 11426, 2022; Lukens et al., Chemical Science, 2023; and Itoh et al., Journal of Luminescence, 2009).", "r²SCAN+U can choose the wrong magnetic order, or give one to a crystal that really has none."], "caution": "Some of these results are doubtful; see the notes after them.", "structure": {"cell": {"a": 3.66, "c": 18.636}, "sites": [["K", "3a", 0, 0, 0], ["Ce", "3b", 0, 0, 0.5], ["O", "6c", 0, 0, 0.2307]], "relaxed_in": "r²SCAN+U (U = 1 eV on Ce)", "starting_structure": "a calculated one from the Alexandria database"}, "values": {"electron_mass_mₑ": 0.87, "electron_masses_by_direction_mₑ": {"in the ab plane": 0.98, "along c": 0.71}, "electron_density_of_states_mass_mₑ": 1.8, "effective_density_of_conduction_states_at_300_K_per_cm3": 6.1e+19, "distance_to_the_next_conduction_band_of_its_spin_eV": 0.0, "hole_mass_mₑ": 30, "hole_masses_by_direction_mₑ": {"in the ab plane": 21, "along c": "over 50"}, "hole_density_of_states_mass_mₑ": 23, "effective_density_of_valence_states_at_300_K_per_cm3": 2.8e+21, "distance_to_the_next_valence_band_of_its_spin_eV": 0.0}, "ground_state": {"method": "r²SCAN+U", "program": "dft", "energy_above_hull_meV_per_atom": 0, "magnetic_order": "antiferromagnetic"}, "notes_on_the_results": {"notes": ["Holes: 20.7 mₑ in the ab plane and 610 along c, with a harmonic mean of 30.5. Their density-of-states mass, with all bands and valleys, is 23.0 mₑ. At the edge's own wavevector, the next band of its spin lies 0.14 eV lower. Among the states within 0.1 eV of the edge, that vertical distance falls to zero.", "The gap of these bands, 1.27 eV, is well under HSE06's, 2.75, so their edges may be other states than the real ones, or have other shapes.", "The conduction band may be cerium's 4f, which r²SCAN misplaces."], "on_the_method": {"known_error": "We have no test on magnets or on bands as narrow as its holes', whose masses depend strongly on the functional and the U, and whose real carriers often hop as small polarons."}}, "run_times": {"this_property": ["r²SCAN+U single point with band energies, 6 runs (16 atoms, 128 k-points, spin-polarised): from 16 s (bands at 14 k-points) to 66 s (bands at 261 k-points) on 16 vCPUs (AMD EPYC), summing to 5.1 min.", "BoltzTraP2, band interpolation and Boltzmann transport (16 atoms, 10 bands, 571 irreducible k-points): 42 s on 4 vCPUs (AMD EPYC).", "Together these used 84 vCPU-minutes."]}}